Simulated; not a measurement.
{"formula": "La2Zr2O7", "space_group": "Fd-3m", "property": "point defect", "of": {"defect": "La on Zr's site"}, "method": {"name": "DD-RSH-CAM supercell at one k-point, with the atoms held where r²SCAN left them after a search in PBEsol, and corrected for its size", "program": "VASP 6.6.1, with our DFT code for the band gap and the permittivities, and pydefect 0.10.1 for the correction", "known_error": "This sort of defect wasn't checked systematically, but donors' levels deeper than 0.1 eV were 0.4 eV from measured ones on average, and anion vacancies' 0.2 eV."}, "notes": ["Where La has a partly filled d or f shell, its levels are less sure, since its structures and spins are r²SCAN's, and a hybrid too can misplace such a shell.", "Each charge's spin was chosen in PBEsol, at a k-point that splits degenerate levels, so a higher one may be the true one. Only the nearest neighbours are listed, so longer bonds may be left out.", "The remaining notes are on the crystal's structure and ground state.", "The gap in r²SCAN is typically 20 to 30% too narrow, by our tests."], "caution": "Some of these results are doubtful; see the notes after them.", "values": {"host_band_gap_eV": 6.72, "stable_charges": null, "transition_levels": [{"charges": "+3/+2", "above_valence_band_eV": 1.07, "below_conduction_band_eV": 5.66}, {"charges": "+2/-1", "above_valence_band_eV": null, "below_conduction_band_eV": null}, {"charges": "-1/-2", "above_valence_band_eV": 5.8, "below_conduction_band_eV": 0.93}]}, "structure": {"origin_choice": 2, "cell": {"a": 10.814}, "sites": [["La", "16c", 0, 0, 0], ["Zr", "16d", 0.5, 0.5, 0.5], ["O", "8a", 0.125, 0.125, 0.125], ["O", "48f", 0.4184, 0.125, 0.125]], "relaxed_in": "r²SCAN", "starting_structure": "a measured one from the Crystallography Open Database"}, "ground_state": {"method": "r²SCAN", "program": "our DFT code", "energy_above_hull_meV_per_atom": 0, "magnetic_order": "none"}, "notes_on_the_results": {"notes": ["Charges from +3 to −2 were calculated, in a supercell of 88 atoms whose images lie 10.8 Å apart. There, at one mean-value k-point, away from Γ, VASP relaxed 17 defect structures with PBEsol, and then, with r²SCAN, the best at each charge that the defect held. A relaxation stops, often at its first step in the second functional, once it is predicted to gain under 4 meV more in the first or 8 meV in the second, and that gain is counted. One that runs out of steps may have up to 50 meV left. The size correction (after Kumagai and Oba) uses a static permittivity of 30.", "VASP then ran DD-RSH-CAM on seven of the defect's structures and on the perfect cell, with the atoms held. Those are the states that were stable in r²SCAN or might become so, and the hybrid hasn't tested any other charge. The valence-band top is the perfect cell's highest level, moved by r²SCAN's step from its k-point to the true top, and the gap of 6.7 eV is DD-RSH-CAM's by our DFT code. DD-RSH-CAM's share of exact exchange falls from 100% at short range to 22% at long range, which is the inverse of the crystal's electronic permittivity, and is half way between at 0.3 Å. Where a band edge is made of d levels whose shell isn't full, DD-RSH-CAM's gap can be far too wide: by 1 to 3 eV in the monoxides from MnO to NiO (Liu et al., 2020, J. Phys.: Condens. Matter 32, 015502). In our tests it is 0.7 eV too wide in TiO₂, whose shell is empty, and in LiCoO₂, whose cobalt has no moment, it is 6.5 eV where HSE06 gives 4.2.", "The study in r²SCAN has these doubts. The closed shell at a charge of +1 came out unstable beside a stable open one, from whose structure it wasn't started. So a lower form or spin of it may have been missed, and its energy and levels aren't settled. By this method a hole also traps itself in the perfect crystal, by 0.59 eV, so no more than the rest of its depth binds it to the defect. The hybrid ran only on its structures, so a level beside a charge of +1 isn't settled here either.", "As the Fermi level rises through the gap, the defect's charge seems to go from +3 to +2, then −1, then −2. (+3/+2) lies 1.07 eV above the valence-band top and 5.66 eV below the conduction-band bottom. (+2/−1) isn't settled, and came out 1.74 eV above the valence-band top and 4.99 eV below the conduction-band bottom. It takes more than one electron at once (negative U), and there the charge +1 lies 0.27 eV higher and 0 lies 0.02 eV higher. (−1/−2) lies 5.80 eV above the valence-band top and 0.93 eV below the conduction-band bottom.", "Counting from the valence-band top, the study from r²SCAN's energies, in HSE06's gap of 5.6 eV, has (+2/0) unsettled at 0.93 eV; (0/−1) at 1.02 eV; (−1/−2) at 4.78 eV. That puts (0/−1) 4.58 eV and (−1/−2) 0.82 eV below HSE06's conduction-band bottom. That study's energy at a charge of 0 isn't plain r²SCAN's, whose self-interaction tends to spread a carrier. The trapped hole's energy is taken from its orbital, as calculated in the same structure without that carrier. Not all of that study's levels are settled.", "At a charge of −1, it has 6 O at 2.35 Å, where Zr had 6 O at 2.11 Å. At a charge of −2, with one unpaired electron and 74% of the atoms' spin on three Zr and one La, it has 6 O at 2.35 to 2.38 Å, where Zr had 6 O at 2.11 Å. At a charge of +2, with one unpaired electron and 76% of the atoms' spin on two O, it has 7 O at 2.27 to 2.54 Å, where Zr had 6 O at 2.11 Å, and lies 0.4 Å off the site, and one O atom has moved 1.9 Å off its site. At a charge of +3, with two unpaired electrons and 76% of the atoms' spin on three O, it has 6 O at 2.21 to 2.51 Å, where Zr had 6 O at 2.11 Å, and lies 0.6 Å off the site, and 2 O atoms have moved 0.9 to 1.0 Å off their sites.", "At a charge of +3, DD-RSH-CAM leaves a force of 2.8 eV/Å, net of any in the perfect cell, on an atom, so that state might gain up to some tenths of an eV by relaxing. With self-interaction taken out, the study in r²SCAN traps a hole 1.02 eV from the valence-band top, at a charge of 0. Methods can differ by half an eV or more on such a carrier, even on one structure.", "In the study in r²SCAN, the last electron at a charge of −2 is bound hardly more deeply, if at all, than one that traps itself in the perfect crystal, which gains perhaps 0.85 eV with its self-interaction avoided. So it may belong or pass to the host, and that charge may not be stable.", "The remaining notes are on the crystal's structure and ground state.", "Learned potentials relaxed some other structures of this formula and put them higher, and DFT didn't calculate them, so one may still be lower."]}, "run_times": {"this_property": ["Our DFT code, r²SCAN DFPT permittivity and Born charges with their ground state (22 atoms, 3×3×3 k-mesh, further k-points of its own for the field's response): 9 s on 16 vCPUs (AMD EPYC).", "Our DFT code, RPA@r²SCAN dielectric matrix at one q-point with its ground state (22 atoms, 1 k-point, 1,319 empty bands, 150 eV screening cutoff): 14 s on 16 vCPUs (AMD EPYC).", "Our DFT code, DD-RSH-CAM single point (22 atoms, 16 k-points): 42 s on 16 vCPUs (Intel Xeon).", "Our DFT code, r²SCAN single point (22 atoms, 3×3×3 k-mesh): 5 s on 4 vCPUs (AMD EPYC).", "Our DFT code, HSE06 single point (22 atoms, 16 k-points): 23 s on 16 vCPUs (AMD EPYC).", "Our DFT code, r²SCAN single point with band energies (22 atoms, 4×4×4 k-mesh, bands at 4 k-points): 12 s on 4 vCPUs (AMD EPYC).", "Our DFT code, r²SCAN DFPT Γ-point phonons, permittivity and Born charges with their ground state (22 atoms, 3×3×3 k-mesh, further k-points of its own for the field's response): 35 s on 16 vCPUs (AMD EPYC).", "pydefect, finite-size charge corrections, 31 runs: 2 to 5 s each on 4 vCPUs, summing to 89 s.", "Its runs, timed or not, include those on the perfect crystal, and the semilocal search for the defect's structures."]}}